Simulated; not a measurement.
{"material": "amorphous Hf₆₉Si₃₁ oxide", "nominal_atomic_percent": {"Hf": 23.0, "O": 66.67, "Si": 10.33}, "how_its_cells_were_made": "The learned potential PET-MAD-S 1.6 cooled 6 melts of about 100 atoms (starting temperature 4000 to 4400 K) at 88 to 98 K/ps, with its pressure corrected to DFT's, to 45% of their starting temperature, and then to 300 K in a few ps. VASP, in r²SCAN+rVV10 without spin, then relaxed each glass's atoms and volume at 0 K. Springs kept the hot anions from pairing. So fast a quench leaves more disorder than a real glass has, and the composition may really crystallise or unmix.", "cell": "Number 1 of 6. One cell's values scatter about the glass's.", "atoms_in_the_cell": {"Hf": 23, "O": 66, "Si": 10}, "structure": {"method": "A learned potential's quench, last relaxed in r²SCAN+rVV10 by our DFT code.", "cubic_cell_side_angstrom": 10.874, "positions_angstrom": {"Hf": [[6.64, 10.31, 5.1], [3.73, 5.37, 1.84], [10.51, 1.55, 3.56], [7.55, 2.19, 2.25], [3.03, 10.02, 10.16], [2.98, 10.75, 4.86], [5.09, 8.62, 7.41], [5.13, 3.07, 4.71], [10.02, 4.74, 3.76], [9.08, 6.87, 0.82], [5.27, 8.84, 2.67], [5.07, 4.25, 7.53], [5.38, 6.44, 4.98], [3.72, 3.05, 10.46], [8.35, 10.03, 1.25], [9.35, 1.01, 9.13], [3.33, 6.46, 9.09], [1.61, 8.29, 6.82], [6.88, 4.56, 10.29], [8.24, 7.49, 3.98], [2.04, 2.71, 5.57], [6.09, 1.19, 8.29], [8.62, 5.55, 6.87]], "O": [[1.97, 7.01, 2.41], [5.56, 2.97, 9.34], [3.49, 4.47, 8.9], [4.33, 4.94, 3.67], [0.21, 1.43, 8.28], [0.3, 4.83, 2.12], [7.43, 10.84, 9.45], [8.98, 2.89, 9.51], [7.48, 3.21, 0.65], [0.37, 3.87, 10.47], [8.59, 8.55, 10.42], [7.0, 4.92, 8.2], [3.97, 7.65, 3.87], [6.41, 8.73, 0.81], [9.13, 8.45, 2.19], [8.97, 0.56, 2.6], [1.72, 7.2, 5.14], [0.02, 9.25, 6.29], [10.12, 4.76, 8.05], [2.12, 9.41, 3.66], [9.25, 7.41, 7.42], [1.27, 0.89, 4.5], [0.48, 2.21, 1.8], [9.69, 6.22, 5.05], [2.59, 6.34, 0.09], [4.51, 6.59, 7.13], [3.52, 1.9, 4.48], [1.68, 7.0, 8.24], [4.63, 7.17, 1.41], [7.0, 1.55, 5.0], [9.05, 3.09, 3.21], [7.94, 1.57, 7.45], [5.32, 6.64, 9.81], [5.75, 8.49, 5.55], [8.4, 9.17, 5.52], [4.24, 10.09, 1.21], [7.1, 9.51, 3.3], [2.59, 1.37, 9.58], [9.12, 9.84, 8.07], [4.41, 1.8, 0.93], [5.31, 2.38, 6.84], [7.31, 6.56, 5.59], [6.79, 8.48, 8.41], [3.82, 8.59, 9.09], [1.94, 8.91, 0.45], [2.48, 3.83, 1.08], [4.84, 10.45, 4.04], [3.39, 3.97, 6.15], [6.38, 7.1, 3.31], [9.57, 0.16, 10.86], [8.95, 5.26, 10.34], [0.5, 3.43, 4.54], [7.05, 6.23, 0.63], [5.69, 10.59, 6.99], [2.42, 1.17, 6.88], [5.96, 2.91, 2.99], [8.82, 6.0, 2.65], [8.55, 3.73, 5.83], [9.57, 1.31, 5.36], [4.95, 0.2, 9.87], [5.88, 4.61, 5.71], [3.24, 9.36, 6.36], [1.71, 10.1, 8.57], [4.91, 4.51, 0.52], [0.09, 7.05, 0.42], [6.66, 0.49, 1.25]], "Si": [[1.57, 7.39, 0.83], [8.31, 2.13, 5.91], [1.69, 0.83, 8.29], [9.93, 4.21, 9.54], [2.36, 7.83, 3.81], [7.94, 9.29, 9.13], [0.81, 3.64, 1.16], [5.17, 0.44, 0.64], [9.42, 8.86, 6.77], [5.85, 7.27, 0.32]]}}, "density": {"method": "The volume that VASP's r²SCAN+rVV10 gave after the learned potential's quench.", "known_error": "It was 4% from the measured density (root mean square) in 45 oxide glasses and dense films.", "g_per_cm3": 7.03}, "thermal_conductivity": {"method": "Calculated by the harmonic theory of Allen and Feldman, in r²SCAN+rVV10 without spin, by our plane-wave PAW DFT code. That relaxed the cell's atoms again at its volume, to 0.003 eV/Å, and found its force constants by perturbation theory, at 500 eV and Γ. They were interpolated to 4×4×4 wavevectors, with the long-ranged forces of the Born charges. A mode's diffusivity sums its couplings to the others by the heat flux, and we gave that sum's delta function a Gaussian's standard deviation of 1.2 meV, which is four spacings of the lower half of the modes. The modes have Bose–Einstein statistics, and the structure is frozen at every temperature. Anharmonicity, the long free paths of sound waves, any electrons' heat and a film's interfaces are left out.", "known_error": "It usually reads low, and it failed its check on films. For about 55 bulk oxide glasses at room temperature, it gave a median 0.8 of the measured value, and 0.65 to 1.1 for eight in ten. About a quarter of those were measured as diffusivities, which we multiplied by our own heat capacities. For 19 oxide and nitride films the median was 0.8 too, but that range was 0.5 to 1.6, and it predicted the changes between one laboratory's films no better than assuming none. In–Zn and In–Ga–Zn oxides read 0.45 to 0.75, and no oxide of Hf or Zr could be checked. Other temperatures are nearly unchecked, and the cold values can be much lower still, as Si₃N₄'s was at 100 K.", "cautions": ["Some of these results are doubtful; see the notes after them."], "at_300_k_w_per_m_k": 0.654, "along_x_y_and_z_at_300_k_w_per_m_k": [0.586, 0.68, 0.696], "by_temperature_w_per_m_k": {"100 K": 0.334, "150 K": 0.451, "200 K": 0.539, "250 K": 0.605, "300 K": 0.654, "400 K": 0.719, "500 K": 0.757, "600 K": 0.781}, "notes_on_the_results": {"cautions": ["In this cell, some interpolated modes away from Γ are imaginary, and are left out."]}}, "dielectric_response": {"method": "Perturbation theory in r²SCAN+rVV10 by our DFT code, on a shifted 2×2×2 mesh, with the ions' part from the harmonic modes at Γ. One soft mode can dominate that part in a cell.", "known_error": "These weren't themselves checked against measurements. In 356 oxide cells both constants were a median 2% above those of a method in VASP, whose static constant erred by about 25% against measured oxides. That one was 1.6 to 1.8 times too high for five of nine films with much La or Zr, and only 0.4 to 0.6 of the four highest measured constants, those of Nb₂O₅, SrTa₂O₆, LaLuO₃ and a bismuth borate.", "electronic_dielectric_constant": 3.58, "static_dielectric_constant": 14.7, "mean_born_charges_e": {"Hf": 4.82, "O": -2.21, "Si": 3.51}}, "run_times": ["r²SCAN+rVV10 relaxation, perturbation theory with a field and Allen–Feldman sums in our DFT code (99 atoms): 905 s on 16 vCPUs (AMD EPYC)."]}